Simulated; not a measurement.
{"property": "energy of a planar fault", "host": "CdTe", "host_structure": "zinc-blende", "fault": "antiphase boundary on (1 1 0)", "condition": "+2% of biaxial strain", "series": ["The antiphase boundary on (1 1 0) in zinc-blende CdTe, by biaxial strain"], "definition": "The energy is the excess over the perfect crystal, for each unit of the fault's area. The two elements change places across the boundary, so that as built like atoms bond, as many of each. As it relaxed, its two sides moved 0.8 Å sideways from the ideal structure's. The strain lies in the fault's plane, and the crystal is free along the normal.", "method": "r²SCAN, with plane waves and PAW, in a periodic cell of 52 atoms with no vacuum, and two boundaries in its 60 Å. Its structure was searched for in the unstrained neutral crystal. The learned potential PET-MAD relaxed 4 shaken starts, and 4 in cells doubled in the plane. r²SCAN relaxed the ideal structure, the potential's lowest and a shake of the best, with the atoms and the cell's third vector free. No atom was added or removed. The best was then shaken and relaxed again with the biaxial strain, so a quite different form that this favours would be missed. The plane waves faded out smoothly about a cutoff of 390 eV, with Gaussian smearing of 0.01 eV, and energies are taken to zero width. It was relaxed on 6×4×1 k-points, and its energy is on 10×7×1. The DFT code's search for lower electronic states ran on each final structure, and included magnetic ones. HSE06, PBEsol and LDA repeated it as single points on r²SCAN's structures, at 300, 300 and 300 eV. The structures were scaled by 0.990 for PBEsol and 0.977 for LDA, which brings the pure host to that functional's own volume. HSE06 took the coarser mesh, and its energies add r²SCAN's change from that to the finer one. TASK gave band edges alone. There is no spin–orbit coupling, and no vibration or temperature. Neighbours are listed out to 3.46 Å, or to 1.22 times the nearest one's distance if that is more.", "known_errors": "Boundaries of this sort haven't been checked against measurements. Cells half as long again moved 14 faults' energies by 1.2 mJ/m² (0.5%) on average, and at most by 9 (2.5%). A search with about three times the starts changed none of 19 boundaries drawn at random. The effect of strain or of carriers hasn't been checked against measurements.", "fault_energy_mJ_per_m2": {"r2SCAN": 928, "HSE06": 946, "PBEsol": 846, "LDA": 880}, "agreement": "The methods agree on the sign. They span 100, or 11% of their mean size.", "band_edges": {"about": "These are one-electron levels of the repeated cell, with no exciton. Each shift is from the perfect crystal's edge, aligned by the atoms' potentials midway between faults, and a narrowing over the gap means that the bands overlap. r²SCAN looked for the edges at the crystal's valleys and along lines of the plane's zone, and the other functionals took its best k-points, which are in the cell's first two reciprocal vectors. A share is a level's within 4 Å of a fault's middle, where 31% of the atoms lie. A level that the fault binds weakly or repels depends on the faults' spacing. A shift away from the gap comes from the repetition, and a lone fault has none. Against 12 measured falls of an exciton's energy at stacking faults, HSE06's narrowing had a median error of 23% (0.03 eV). It was within 15% for six of seven faults in 4H-SiC and 78% too large for the (4,1) fault, and 31 to 52% too small in GaN, ZnO and GaAs. Other boundaries' levels weren't checked. Cells half as long again moved five narrowings by 0.02 eV (14%) on average, and more than doubled 3C-SiC's, which is polar.", "HSE06": {"perfect_gap_eV": 1.306, "narrowing_eV": 0.588, "last_filled_level": {"shift_eV": 0.507, "share_near_a_fault": 0.74, "k_in_the_plane": [0.15, 0.0]}, "first_empty_level": {"shift_eV": -0.081, "share_near_a_fault": 0.37, "k_in_the_plane": [0.0, 0.0]}}, "r2SCAN": {"perfect_gap_eV": 0.974, "narrowing_eV": 0.55, "last_filled_level": {"shift_eV": 0.458, "share_near_a_fault": 0.73, "k_in_the_plane": [0.15, 0.0]}, "first_empty_level": {"shift_eV": -0.093, "share_near_a_fault": 0.38, "k_in_the_plane": [0.0, 0.0]}}, "TASK": {"perfect_gap_eV": 1.778, "narrowing_eV": 0.782, "last_filled_level": {"shift_eV": 0.572, "share_near_a_fault": 0.77, "k_in_the_plane": [0.15, 0.0]}, "first_empty_level": {"shift_eV": -0.21, "share_near_a_fault": 0.54, "k_in_the_plane": [0.0, 0.0]}}, "agreement_on_the_narrowing": "The methods agree on the sign. They span 0.232, or 36% of their mean size."}, "at_the_fault_r2SCAN": {"energy_for_each_cell_of_the_plane_meV": 1832.5, "area_of_that_cell_ang2": 31.63, "on_the_coarser_mesh_mJ_per_m2": 927, "expansion_along_the_normal_ang": 0.156, "nearest_inequivalent_atoms": [{"element": "Te", "height_ang": -3.56, "neighbours_ang": "1 Cd at 2.833, 2 Cd at 2.847, 1 Cd at 2.902", "bader_charge_e": -0.63}, {"element": "Cd", "height_ang": -3.48, "neighbours_ang": "2 Te at 2.847, 1 Te at 2.874, 1 Te at 2.943", "bader_charge_e": 0.62}, {"element": "Te", "height_ang": -1.26, "neighbours_ang": "1 Te at 2.797, 1 Cd at 2.943, 2 Cd at 3.007", "bader_charge_e": -0.34}, {"element": "Cd", "height_ang": -0.98, "neighbours_ang": "1 Cd at 2.664, 1 Te at 2.902, 2 Te at 3.007", "bader_charge_e": 0.35}]}, "perfect_crystal_r2SCAN": {"space_group": "F-43m (216)", "unstrained_cell_to_which_the_indices_refer": {"a_ang": 6.558, "b_ang": 6.558, "c_ang": 6.558, "alpha": 90.0, "beta": 90.0, "gamma": 90.0}, "bulk_modulus_at_fixed_shape_and_sites_GPa": 40, "unstrained_gap_eV": 1.17, "stress_xx_yy_zz_GPa_tension_positive": [1.5, 1.1, 0.0], "atoms": [{"element": "Cd", "neighbours_ang": "2 Te at 2.853, 2 Te at 2.870", "bader_charge_e": 0.63}, {"element": "Te", "neighbours_ang": "2 Cd at 2.853, 2 Cd at 2.870", "bader_charge_e": -0.63}]}, "structure_r2SCAN": {"space_group": "Pmma (51)", "cell_ang": [[4.73, 0.0, 0.0], [0.0, 6.689, 0.0], [0.0, 0.0, 59.552]], "atoms_ang": ["Cd 2.364 3.756 0.991", "Te -0.001 5.384 0.975", "Cd -0.001 0.419 3.241", "Te 2.364 2.046 3.279", "Cd 2.364 3.757 5.573", "Te -0.001 5.382 5.510", "Cd -0.001 0.428 7.761", "Te 2.364 2.051 7.871", "Cd 2.364 3.843 10.117", "Te -0.001 5.426 10.034", "Cd -0.001 0.069 12.614", "Te 2.364 1.904 12.331", "Te 2.364 3.114 14.853", "Cd -0.001 4.949 14.570", "Te -0.001 -0.409 17.150", "Cd 2.364 1.175 17.067", "Te 2.364 2.967 19.313", "Cd -0.001 4.590 19.423", "Te -0.001 -0.365 21.674", "Cd 2.364 1.261 21.611", "Te 2.364 2.972 23.905", "Cd -0.001 4.599 23.943", "Te -0.001 -0.366 26.209", "Cd 2.364 1.261 26.193", "Te 2.364 2.973 28.480", "Cd -0.001 4.600 28.480", "Te -0.001 -0.366 30.751", "Cd 2.364 1.261 30.767", "Te 2.364 2.972 33.055", "Cd -0.001 4.599 33.017", "Te -0.001 -0.365 35.286", "Cd 2.364 1.261 35.349", "Te 2.364 2.967 37.647", "Cd -0.001 4.590 37.537", "Te -0.001 -0.409 39.810", "Cd 2.364 1.175 39.893", "Te 2.364 3.114 42.107", "Cd -0.001 4.949 42.390", "Cd -0.001 0.069 44.346", "Te 2.364 1.904 44.629", "Cd 2.364 3.843 46.843", "Te -0.001 5.426 46.926", "Cd -0.001 0.428 49.199", "Te 2.364 2.051 49.089", "Cd 2.364 3.757 51.387", "Te -0.001 5.382 51.450", "Cd -0.001 0.419 53.719", "Te 2.364 2.046 53.681", "Cd 2.364 3.756 55.969", "Te -0.001 5.384 55.985", "Cd -0.001 0.418 58.256", "Te 2.364 2.045 58.256"]}, "notes_on_the_results": {"doubts": ["This boundary is only metastable. In the neutral, unstrained crystal its r²SCAN energy exceeds that of two free faces on its plane."]}, "run_times": ["r²SCAN relaxation of the perfect crystal, in the DFT code (2 atoms): 9 s on 8 vCPUs (AMD EPYC).", "a search of a boundary's structures on the learned potential PET-MAD (52 atoms): 56 s on 16 vCPUs (AMD EPYC).", "r²SCAN relaxation of a fault, with single points of it and of the perfect crystal, in the DFT code (52 atoms): 870 s on 16 vCPUs (AMD EPYC).", "r²SCAN relaxation of a fault under its strain or carriers, with single points of it and of the perfect crystal, in the DFT code (52 atoms): 2,028 s on 16 vCPUs (Intel Xeon).", "HSE06 single points on r²SCAN's structures, in the DFT code (52 atoms): 3,162 s on 16 vCPUs (Intel Xeon).", "PBEsol search for the perfect crystal's volume, in the DFT code (2 atoms): 4 s on 8 vCPUs (AMD EPYC).", "PBEsol single points on r²SCAN's structures, in the DFT code (52 atoms): 161 s on 16 vCPUs (AMD EPYC).", "LDA search for the perfect crystal's volume, in the DFT code (2 atoms): 3 s on 8 vCPUs (AMD EPYC).", "LDA single points on r²SCAN's structures, in the DFT code (52 atoms): 365 s on 16 vCPUs (Intel Xeon).", "TASK single points on r²SCAN's structures, in the DFT code (52 atoms): 341 s on 32 vCPUs (Intel Xeon)."]}